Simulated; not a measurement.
{"subject": "GaAlAs₂ with C on 12.5% of the Al sites (1.4×10²¹ cm⁻³)", "series": ["Dopants on 12.5% of the Al sites of GaAlAs₂ (1.4×10²¹ cm⁻³)", "C on Al in GaAlAs₂"], "host": {"name": "GaAlAs₂", "space_group": "P-4m2", "conventional_vectors_ang": {"a": [0.0, -4.014, 0.0], "b": [4.014, 0.0, 0.0], "c": [0.0, 0.0, 5.669]}, "about": "Its lattice was relaxed beforehand in our DFT code, with r²SCAN. It's an ordered model of an alloy whose real crystals are usually disordered.", "conduction_edge_at": "R", "valence_edge_at": "Γ"}, "cell": {"about": "One neutral dopant in a periodic cell with the undoped lattice, so the dopants form an ordered array, all of them substitutional, with no pairs, clusters or compensating defects. It doesn't show whether so much can be dissolved, or how much of it would be active in a real sample. In particular, one neutral dopant can't form a negative DX centre by taking another's electron.", "formula": "Ga8Al7As16C", "nearest_dopants_apart_ang": 9.8, "vectors_ang": [[0.0, 8.028, 5.669], [8.028, 0.0, -5.669], [-8.028, 0.0, -5.669]]}, "structure": {"method": "r²SCAN in VASP 6.6.1 (our patched build), on a k-mesh of 3×3×3, through Γ, with our own optimiser. PBEsol first relaxed 6 starts with no symmetry in a cell of 64 atoms: the dopant on its site, with its neighbours moved out or in, with a bond broken in either of two ways, and shaken. r²SCAN then relaxed the lowest few there, each with the symmetry that it nearly had, and the best once more with no symmetry and a bond stretched. The lowest, and up to three others that might be lower at this concentration, were then relaxed in this cell. A form with less symmetry is taken only if it's lower by about 0.03 eV. In r²SCAN, a dopant whose valence differs from the replaced atom's began with a moment, and unless one is given lost it, or was lower without it. A hybrid's own relaxation, which wasn't run, might trap a carrier that this leaves free.", "site": "Al site, beside 4 As", "point_group": "-42m", "keeps_the_site's_symmetry": true, "dopant's_move_ang": 0.0, "bonds_ang": ["As 2.167", "As 2.167", "As 2.167", "As 2.167"], "the_replaced_atom's_bonds_ang": ["As 2.454", "As 2.454", "As 2.454", "As 2.454"], "atoms_near_the_dopant_ang": ["C 0.000 0.000 0.000", "As -1.771 0.000 -1.249", "As 0.000 -1.771 1.249", "As 1.771 0.000 -1.249", "As 0.000 1.771 1.249", "Ga -1.950 -1.985 -2.776", "Ga 1.950 -1.985 -2.776", "Ga -1.985 -1.950 2.776", "Ga 1.985 -1.950 2.776", "Ga 1.985 1.950 2.776", "Ga -1.950 1.985 -2.776", "Ga 1.950 1.985 -2.776", "Ga -1.985 1.950 2.776", "Al 3.937 0.000 0.024", "Al -3.937 0.000 0.024", "Al 0.000 3.937 -0.024", "Al 0.000 -3.937 -0.024"]}, "lattice_strain": {"method": "r²SCAN in VASP 6.6.1 (our patched build): the doped cell's stress, less the undoped cell's and corrected for the plane waves' cutoff and the forces left on its atoms, over the host's stiffness. This is the strain that would free the cell, to first order, averaged over the dopant's orientations. It includes the free carriers' own effect. The bands below are at the undoped lattice, and the gap's further change is the undoped host's under this strain, in r²SCAN.", "known_error": "Against measured lattices, for 17 dopants in Si, Ge, diamond, GaAs, GaSb and two oxides, the median error in the strain over the dopants' density was 0.25 Å³, or 9%, with every sign right, which passed our check. In those oxides, Nb's in SrTiO₃ was 1% too large, and Sn's in In₂O₃ 37% too small. It has no layered host.", "mean_linear_strain_percent": -0.873, "by_axis_percent": {"across c": -0.892, "along c": -0.835}, "linear_strain_over_the_dopants'_density_ang3": -6.38, "gap's_further_change_eV": 0.084}, "bands": {"method": "Each method is a self-consistent run in VASP 6.6.1 (our patched build) on the structure above, with a Gaussian smearing of 0.08 eV and no spin–orbit coupling. Our own script unfolds its orbitals by projecting them on the host's Bloch states. A doped cell's band edge is where most of the weight of the host's edge state has gone, so the dopant's own states may lie in the gap beyond it. Where the dopant splits degenerate states, an edge or valley is the mean of those that fold onto one k-point of the cell. Changes are from the same cell with no dopant, and an edge's own shift is against the mean potential at the cores of the host's atoms beyond the dopant's neighbours. A share on an atom is that of the weight within all the atoms' spheres. Carriers count as free where over half of their orbital (or 35%, if that gives a whole number of them) lies on the host's few states nearest the edge, or nearly all on its nearest dozen, and the edge itself holds some. Two filled orbitals that share one such state evenly count as one. The plane waves reach 430 eV, with the PAW files Al_GW, As_GW, C_GW and Ga_d_GW. Levels are from the doped cell's valence edge, and their ranges are over the k-points that were run. The dopant's own are the states with over a quarter of their weight on it, within the energies that were looked at.", "known_error": "Which of a dopant's carriers are bound, and its own levels, weren't checked against measurements, and one dopant in a cell can't be a mixture of charge states. Mo on 6.25% of In₂O₃'s In sites has no free electrons here in HSE06, though measured Mo-doped films have 2 to 5×10²⁰ cm⁻³. In our tests on F in ZnO and Al in Si, a cutoff of 620 eV with finer grids moved the meta-GGAs' change of gap, Fermi level and mass by at most 1%. For Al in 54 atoms of Si, a finer k-mesh moved HSE06's by 3%, 1% and under 1%. The array's shape matters. For 147 dopants in two shapes of cell, scaled to one concentration, r²SCAN's change of gap differed by a median of 0.012 eV (28% of it), and for one in ten by over 0.04 eV, or more than its own size. ", "HSE06, a screened hybrid": {"k_mesh": "2×2×2, shifted off Γ", "spin": "It was started with a moment, and the array's moments are all parallel. An edge's level is the two spins' mean.", "outcome": "It gives no free carriers to the host's bands. The Fermi level lies in a partly filled band of the dopant's own making.", "moment_bohr_magnetons": {"in_the_dopant's_sphere": 0.06, "in_its_neighbours'": 0.1}, "undoped_gap_eV": 1.824, "gap_change_eV": -0.113, "conduction_edge": {"shift_eV": -0.094, "weight_kept_percent": 91, "on_the_dopant_percent": 2.2, "minority_spin_over_majority_eV": 0.02}, "valence_edge": {"shift_eV": 0.019, "weight_kept_percent": 95, "on_the_dopant_percent": 1.3, "minority_spin_over_majority_eV": 0.018}, "next_valleys": [{"band": "conduction", "at": "Γ", "from_the_edge_when_undoped_eV": 0.049, "change_eV": null}, {"band": "conduction", "at": "0.94 of the way from Γ to M", "from_the_edge_when_undoped_eV": 0.254, "change_eV": 0.064}], "conduction_band_at_the_level_that_one_electron_for_each_dopant_would_reach": {"slope_over_the_undoped_band's": 0.87, "at_each_pair_of_k_points": [0.87, 0.89, 0.86, 0.88], "with_only_the_seven_nearest_put_down_to_the_array": 0.79, "with_the_array's_own_slowing": 0.73, "weight_kept_percent": 67, "on_the_dopant_percent": 7.8, "mostly_in_its_shell": "p", "on_the_replaced_atom_when_undoped_percent": 1.4}, "impurity_bands_in_the_gap": [{"spin": "majority", "range_at_its_few_k_points_eV": [0.82, 1.52], "on_the_dopant_percent": 21, "on_its_neighbours_percent": 38, "can_hold_electrons": 1}, {"spin": "minority", "range_at_its_few_k_points_eV": [1.03, 1.81], "on_the_dopant_percent": 20, "on_its_neighbours_percent": 36, "can_hold_electrons": 1}], "energies_looked_at_eV": [-1.2, 4.1], "notes": ["Its k-mesh is too coarse to give a wide band's mean level or filling, and may part one such band into several entries."]}, "r²SCAN, a meta-GGA": {"k_mesh": "6×6×6, shifted off Γ", "spin": "It was started with a moment, and the array's moments are all parallel. An edge's level is the two spins' mean.", "outcome": "It gives no free carriers to the host's bands. The Fermi level lies in a partly filled band of the dopant's own making.", "moment_bohr_magnetons": {"cell": 0.32, "in_the_dopant's_sphere": 0.05, "in_its_neighbours'": 0.06}, "undoped_gap_eV": 1.448, "gap_change_eV": -0.108, "conduction_edge": {"shift_eV": -0.095, "weight_kept_percent": 91, "on_the_dopant_percent": 2.4, "minority_spin_over_majority_eV": 0.014}, "valence_edge": {"shift_eV": 0.012, "weight_kept_percent": 95, "on_the_dopant_percent": 1.2, "minority_spin_over_majority_eV": 0.011}, "next_valleys": [{"band": "conduction", "at": "Γ", "from_the_edge_when_undoped_eV": 0.074, "change_eV": null}, {"band": "conduction", "at": "0.94 of the way from Γ to M", "from_the_edge_when_undoped_eV": 0.303, "change_eV": 0.048}], "conduction_band_at_the_level_that_one_electron_for_each_dopant_would_reach": {"slope_over_the_undoped_band's": 0.88, "at_each_pair_of_k_points": [0.87, 0.9, 0.87, 0.88], "with_only_the_seven_nearest_put_down_to_the_array": 0.8, "with_the_array's_own_slowing": 0.74, "weight_kept_percent": 67, "on_the_dopant_percent": 8.3, "mostly_in_its_shell": "p", "on_the_replaced_atom_when_undoped_percent": 1.3}, "impurity_bands_in_the_gap": [{"spin": "majority", "mean_eV": 1.15, "range_eV": [0.62, 1.31], "filled_percent": 66, "on_the_dopant_percent": 21, "on_its_neighbours_percent": 37, "can_hold_electrons": 1}, {"spin": "minority", "mean_eV": 1.24, "range_eV": [0.69, 1.41], "filled_percent": 34, "on_the_dopant_percent": 20, "on_its_neighbours_percent": 36, "can_hold_electrons": 1}], "energies_looked_at_eV": [-1.2, 3.8]}, "TASK, a meta-GGA made for band gaps": {"k_mesh": "6×6×6, shifted off Γ", "spin": "It was started with a moment, and the array's moments are all parallel. An edge's level is the two spins' mean.", "outcome": "It gives no free carriers to the host's bands. The Fermi level lies in a partly filled band of the dopant's own making.", "moment_bohr_magnetons": {"cell": 0.75, "in_the_dopant's_sphere": 0.12, "in_its_neighbours'": 0.16}, "undoped_gap_eV": 1.993, "gap_change_eV": -0.148, "conduction_edge": {"shift_eV": -0.112, "weight_kept_percent": 88, "on_the_dopant_percent": 2.9, "split_in_the_majority_spin_between": [{"shift_eV": -0.138, "weight_percent": 88}, {"shift_eV": 1.031, "weight_percent": 9}], "minority_spin_over_majority_eV": 0.05}, "valence_edge": {"shift_eV": 0.035, "weight_kept_percent": 95, "on_the_dopant_percent": 1.2, "minority_spin_over_majority_eV": 0.033}, "next_valleys": [{"band": "conduction", "at": "Γ", "from_the_edge_when_undoped_eV": 0.159, "change_eV": 0.333}, {"band": "conduction", "at": "0.94 of the way from Γ to M", "from_the_edge_when_undoped_eV": 0.352, "change_eV": 0.036}], "conduction_band_at_the_level_that_one_electron_for_each_dopant_would_reach": {"slope_over_the_undoped_band's": 0.92, "at_each_pair_of_k_points": [0.97, 0.92, 0.91, 0.9], "with_only_the_seven_nearest_put_down_to_the_array": 0.85, "with_the_array's_own_slowing": 0.79, "weight_kept_percent": 69, "on_the_dopant_percent": 8.6, "mostly_in_its_shell": "p", "on_the_replaced_atom_when_undoped_percent": 1.0}, "impurity_bands_in_the_gap": [{"spin": "majority", "mean_eV": 1.37, "range_eV": [0.94, 1.51], "filled_percent": 87, "on_the_dopant_percent": 22, "on_its_neighbours_percent": 41, "can_hold_electrons": 1}, {"spin": "minority", "mean_eV": 1.63, "range_eV": [1.18, 1.79], "filled_percent": 13, "on_the_dopant_percent": 22, "on_its_neighbours_percent": 39, "can_hold_electrons": 1}], "energies_looked_at_eV": [-1.2, 4.3]}, "LAK, a meta-GGA made for gaps and bonding": {"k_mesh": "6×6×6, shifted off Γ", "spin": "It was started with a moment, and the array's moments are all parallel. An edge's level is the two spins' mean.", "outcome": "It gives no free carriers to the host's bands. The Fermi level lies in a partly filled band of the dopant's own making.", "moment_bohr_magnetons": {"cell": 0.78, "in_the_dopant's_sphere": 0.1, "in_its_neighbours'": 0.17}, "undoped_gap_eV": 1.808, "gap_change_eV": -0.124, "conduction_edge": {"shift_eV": -0.105, "weight_kept_percent": 88, "on_the_dopant_percent": 2.7, "split_in_the_majority_spin_between": [{"shift_eV": -0.122, "weight_percent": 88}, {"shift_eV": 0.868, "weight_percent": 9}], "minority_spin_over_majority_eV": 0.036}, "valence_edge": {"shift_eV": 0.019, "weight_kept_percent": 95, "on_the_dopant_percent": 1.3, "minority_spin_over_majority_eV": 0.031}, "next_valleys": [{"band": "conduction", "at": "Γ", "from_the_edge_when_undoped_eV": 0.142, "change_eV": null}, {"band": "conduction", "at": "0.94 of the way from Γ to M", "from_the_edge_when_undoped_eV": 0.247, "change_eV": 0.056}], "conduction_band_at_the_level_that_one_electron_for_each_dopant_would_reach": {"slope_over_the_undoped_band's": 0.86, "at_each_pair_of_k_points": [0.87, 0.87, 0.84, 0.86], "with_only_the_seven_nearest_put_down_to_the_array": 0.77, "with_the_array's_own_slowing": 0.7, "weight_kept_percent": 63, "on_the_dopant_percent": 9.4, "mostly_in_its_shell": "p", "on_the_replaced_atom_when_undoped_percent": 1.4}, "impurity_bands_in_the_gap": [{"spin": "majority", "mean_eV": 1.26, "range_eV": [0.82, 1.4], "filled_percent": 89, "on_the_dopant_percent": 21, "on_its_neighbours_percent": 40, "can_hold_electrons": 1}, {"spin": "minority", "mean_eV": 1.56, "range_eV": [1.09, 1.72], "filled_percent": 11, "on_the_dopant_percent": 20, "on_its_neighbours_percent": 37, "can_hold_electrons": 1}], "energies_looked_at_eV": [-1.2, 4.0]}}, "run_times": ["PBEsol relaxation of a doped cell in VASP, 6 runs (64 atoms): 181 to 638 s each on 8 vCPUs (AMD EPYC).", "r²SCAN relaxation of a doped cell in VASP, 2 runs (64 atoms): 1,744 to 5,736 s each on 32 vCPUs (AMD EPYC, Intel Xeon).", "r²SCAN relaxation of a doped cell in VASP, 2 runs (32 atoms): 721 to 2,277 s each on 16 vCPUs (AMD EPYC, Intel Xeon).", "r²SCAN bands of the doped cell in VASP, 2 runs (32 atoms): 657 to 878 s each on 32 vCPUs (AMD EPYC, Intel Xeon).", "r²SCAN stress of the doped cell in VASP (32 atoms): 2,283 s on 32 vCPUs (AMD EPYC).", "r²SCAN stress of the undoped cell in VASP (32 atoms): 920 s on 16 vCPUs (AMD EPYC).", "r²SCAN bands of the undoped cell in VASP (32 atoms): 446 s on 32 vCPUs (AMD EPYC).", "TASK bands of the doped cell in VASP (32 atoms): 589 s on 32 vCPUs (Intel Xeon).", "TASK bands of the undoped cell in VASP (32 atoms): 481 s on 32 vCPUs (AMD EPYC).", "LAK bands of the doped cell in VASP (32 atoms): 767 s on 32 vCPUs (Intel Xeon).", "LAK bands of the undoped cell in VASP (32 atoms): 472 s on 32 vCPUs (Intel Xeon).", "HSE06 bands of the doped cell in VASP (32 atoms): 1,700 s on 32 vCPUs (AMD EPYC).", "HSE06 bands of the undoped cell in VASP (32 atoms): 800 s on 32 vCPUs (Intel Xeon)."]}